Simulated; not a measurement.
{"material": "Ta on AlP(001)", "family": "semiconductors under one contact", "design": {"semiconductor": "AlP", "face": "(001)", "contact": "Ta"}, "name": "Ta on AlP(001)", "semiconductor": "AlP", "semiconductor_face": "(001)", "contact": "Ta", "contact_structure": "bcc", "contact_space_group": "Im-3m", "spin": "none, so any magnetic order is left out", "terminating_element": null, "segregated_element": null, "method": "Periodic cells of alternating semiconductor and contact, each with two interfaces and its own orientation of the contact, which takes the strain. The learned potential PET-MAD chose each cell's endings and arrangement. Our DFT code then relaxed all but the semiconductor's middle in r²SCAN (PAW, 480 eV). A barrier joins r²SCAN's Fermi level to the bulk's HSE06 band edges through the electrostatic potential in that middle, with spin–orbit coupling in the valence edge. It and the interface energy are means of the cell's two interfaces. The interface energy is against the bulk semiconductor and the strained contact, whose strain energy is the learned potential's, at the chemical potentials given, and against the pure element for any added atoms. A relaxation has settled once its forces are under 0.12 eV/Å and the next step promises under 0.03 eV, or once they are under 0.35 eV/Å and two steps have gained under 0.03 eV.", "check_against_measurements": {"summary": "The calculated electron barriers were compared with 84 published values, for cleanly laid metals and a few silicides on 16 semiconductors, and their difference between two semiconductors under one contact was 0.42 eV off (root mean square), or 0.38 eV without two partly finished cases. Diamond, SiC, GaN and ZnO were then set aside, as their barriers had been 0.6 to 1.2 eV off in separate checks of changing the contact, and on the other eleven it was 0.30 eV off, against 0.58 eV for predicting none, with barriers that were 0.16 eV too low on average, and nearly 0.4 eV on ZnS, ZnTe and CdTe. The difference between two contacts on one III–V crystal was worse than predicting none, and so was that between two nitrides or other such compounds on Si or Ge. On Ge, counting a later comparison, six of the seven contacts that were calculated under 0.35 eV measure 0.49 to 0.60. The ordered alloys, InAs, GaSb, AlSb, AlP, BP, BAs, BeTe, CdSe, the polar faces of CdS, compound contacts on any of these but Si and Ge, hole barriers, interface energies and the effect of changing the face are unchecked.", "properties": {"electron barrier": {"bar": "missed, with an error in a change of 0.42 eV, against a bar of 0.40 and 1.50 for predicting no change, once two partly finished cases are counted", "least_change_taken_as_resolved": "0.45 eV"}}, "failed": {"a barrier's change between two contacts on one III–V crystal": "an error in a change of 0.22 eV, against a bar of 0.40 and 0.17 for predicting no change", "a barrier's change between two nitrides or other such compounds on Si or Ge": "an error in a change of 0.36 eV, against a bar of 0.40 and 0.26 for predicting no change"}}, "notes": ["a negative interface energy may mean that the two crystals gain by reacting, or may come from a free chemical potential's being put in the middle of its range. The barrier is that of the arrangements found, and another search could give a different one", "every interface is clean and at 0 K; the search lets the outer 3 to 4 Å of each crystal mix, which for a reactive metal can take up most or all of the contact, as that may be only 11 Å thick", "the search is short and can miss the lowest arrangement, and the barriers have no image lowering or band bending", "the k-mesh is shifted to leave out the zone's centre, so states at a band's very edge aren't sampled; a negative barrier means that the Fermi level lies in the band, and its size is rough", "VASP supplied the band edges' small steps from the k-mesh to the true extrema, and the spin–orbit shift"], "caution": "Some of these results are doubtful; see the notes after them.", "electron_barrier_eV": 0.73, "hole_barrier_eV": 1.53, "hse06_band_gap_eV": 2.26, "interface_energy_J_per_m2": -0.31, "values_are": "means over the cells", "cells_without_a_result": 0, "barrier_standard_error_eV": 0.14, "barrier_standard_error_is": "from the 0.14 eV by which such a contact's cells usually scatter", "chemical_potentials_against_the_elements_eV": {"Al": -0.75, "P": -0.75, "Ta": 0.0}, "cells": [{"contact_face": "(100)", "contact_strains_percent": [4.7, 4.7], "area_angstrom2": 59.9, "formula": "Al32P38Ta45", "electron_barrier_eV": 0.73, "hole_barrier_eV": 1.53, "interface_energy_J_per_m2": -0.31, "k_mesh": [4, 4, 1], "largest_force_eV_per_angstrom": 0.05, "relaxation_settled": true, "thickest_mixed_layer_angstrom": 0.0, "contact_atoms": 45, "contact_atoms_over_3.6_angstrom_from_the_semiconductors": 25, "structure_from_the_learned_potential": {"lattice_angstrom": [[7.738, 0.0, 0.0], [0.0, 7.738, 0.0], [-1.54, 3.1, 37.336]], "species": ["Ta", "Ta", "Ta", "Ta", "Ta", "Ta", "Ta", "Ta", "Ta", "Ta", "Ta", "Ta", "Ta", "Ta", "Ta", "P", "P", "P", "P", "P", "Al", "Al", "Al", "Al", "P", "P", "P", "P", "Al", "Al", "Al", "Al", "P", "P", "P", "P", "Al", "Al", "Al", "Al", "P", "P", "P", "P", "Al", "Al", "Al", "Al", "P", "P", "P", "P", "Al", "Al", "Al", "Al", "P", "P", "P", "P", "Al", "Al", "Al", "Al", "P", "P", "P", "P", "Al", "Al", "Al", "Al", "P", "P", "P", "P", "Al", "Al", "Al", "Al", "P", "P", "P", "P", "P", "Ta", "Ta", "Ta", "Ta", "Ta", "Ta", "Ta", "Ta", "Ta", "Ta", "Ta", "Ta", "Ta", "Ta", "Ta", "Ta", "Ta", "Ta", "Ta", "Ta", "Ta", "Ta", "Ta", "Ta", "Ta", "Ta", "Ta", "Ta", "Ta", "Ta"], "cartesian_positions_angstrom": [[3.098, 3.475, -14.838], [4.644, 0.367, -14.838], [7.739, 1.92, -14.847], [1.554, 6.568, -14.836], [6.187, 5.013, -14.834], [2.314, 1.178, -13.338], [5.431, 2.662, -13.34], [6.964, 7.355, -13.333], [0.779, 4.223, -13.336], [3.873, 5.79, -13.278], [6.207, 5.004, -11.65], [1.541, 6.577, -11.645], [3.084, 3.484, -11.652], [4.664, 0.36, -11.652], [0.005, 1.925, -11.444], [5.34, 2.716, -10.78], [2.402, 1.127, -10.779], [0.761, 4.298, -10.76], [6.986, 7.284, -10.756], [3.87, 5.789, -10.597], [5.789, 5.816, -8.977], [1.948, 5.796, -8.972], [6.375, 1.956, -8.785], [1.375, 1.909, -8.787], [5.748, 0.006, -7.568], [1.989, 3.865, -7.569], [5.873, 3.914, -7.516], [1.87, 7.696, -7.511], [3.914, 3.857, -6.162], [3.825, 0.013, -6.159], [0.052, 3.894, -6.145], [-0.05, -0.024, -6.144], [3.869, 5.804, -4.788], [3.869, 1.935, -4.788], [0.0, 5.804, -4.788], [0.0, 1.935, -4.788], [5.804, 1.935, -3.42], [5.804, 5.804, -3.42], [1.935, 1.935, -3.42], [1.935, 5.804, -3.42], [5.804, 3.869, -2.052], [5.804, 0.0, -2.052], [1.935, 3.869, -2.052], [1.935, 0.0, -2.052], [0.0, 0.0, -0.684], [0.0, 3.869, -0.684], [3.869, 0.0, -0.684], [3.869, 3.869, -0.684], [0.0, 1.935, 0.684], [0.0, 5.804, 0.684], [3.869, 1.935, 0.684], [3.869, 5.804, 0.684], [1.935, 5.804, 2.052], [1.935, 1.935, 2.052], [5.804, 5.804, 2.052], [5.804, 1.935, 2.052], [1.935, 0.0, 3.42], [1.935, 3.869, 3.42], [5.804, 0.0, 3.42], [5.804, 3.869, 3.42], [3.869, 3.869, 4.788], [3.869, 0.0, 4.788], [7.738, 3.869, 4.788], [7.738, 0.0, 4.788], [3.869, 5.804, 6.185], [3.868, 1.934, 6.129], [7.738, 5.804, 6.168], [7.738, 1.934, 6.181], [5.768, 1.983, 7.511], [1.969, 1.885, 7.514], [5.819, 5.85, 7.544], [1.92, 5.762, 7.544], [5.759, 0.07, 8.891], [1.977, 3.8, 8.89], [5.805, 3.918, 8.94], [1.931, 7.69, 8.945], [0.018, 3.302, 10.162], [7.715, 0.568, 10.166], [3.88, 3.882, 10.353], [3.858, 7.724, 10.356], [3.868, 5.801, 11.98], [5.36, 2.686, 12.139], [2.375, 1.174, 12.141], [0.794, 4.331, 12.157], [6.943, 7.268, 12.159], [7.74, 1.932, 12.821], [3.083, 3.468, 13.026], [4.654, 0.394, 13.028], [6.177, 5.009, 13.032], [1.562, 6.591, 13.033], [3.871, 5.798, 14.662], [6.996, 7.36, 14.72], [0.744, 4.239, 14.719], [5.436, 2.707, 14.717], [2.305, 1.153, 14.718], [3.093, 3.482, 16.213], [4.649, 0.377, 16.213], [7.74, 1.93, 16.226], [6.187, 5.026, 16.219], [1.555, 6.572, 16.218], [6.968, 7.349, 17.805], [3.871, 5.799, 17.805], [0.782, 4.248, 17.804], [5.419, 2.699, 17.804], [2.328, 1.158, 17.803], [7.746, 1.929, 19.369], [4.648, 0.38, 19.358], [1.553, 6.573, 19.358], [6.196, 5.023, 19.346], [3.102, 3.477, 19.359], [0.781, 4.248, 20.913], [5.426, 2.7, 20.914], [2.332, 1.152, 20.911], [6.97, 7.343, 20.914], [3.879, 5.798, 20.914]]}, "structure_relaxed_in_r2scan": {"lattice_angstrom": [[7.738, 0.0, 0.0], [0.0, 7.738, 0.0], [-1.541, 3.109, 37.223]], "species": ["Ta", "Ta", "Ta", "Ta", "Ta", "Ta", "Ta", "Ta", "Ta", "Ta", "Ta", "Ta", "Ta", "Ta", "Ta", "P", "P", "P", "P", "P", "Al", "Al", "Al", "Al", "P", "P", "P", "P", "Al", "Al", "Al", "Al", "P", "P", "P", "P", "Al", "Al", "Al", "Al", "P", "P", "P", "P", "Al", "Al", "Al", "Al", "P", "P", "P", "P", "Al", "Al", "Al", "Al", "P", "P", "P", "P", "Al", "Al", "Al", "Al", "P", "P", "P", "P", "Al", "Al", "Al", "Al", "P", "P", "P", "P", "Al", "Al", "Al", "Al", "P", "P", "P", "P", "P", "Ta", "Ta", "Ta", "Ta", "Ta", "Ta", "Ta", "Ta", "Ta", "Ta", "Ta", "Ta", "Ta", "Ta", "Ta", "Ta", "Ta", "Ta", "Ta", "Ta", "Ta", "Ta", "Ta", "Ta", "Ta", "Ta", "Ta", "Ta", "Ta", "Ta"], "cartesian_positions_angstrom": [[3.101, 3.473, -14.861], [4.643, 0.363, -14.861], [7.741, 1.916, -14.857], [1.558, 6.566, -14.85], [6.184, 5.01, -14.851], [2.318, 1.174, -13.352], [5.429, 2.666, -13.353], [6.951, 7.353, -13.35], [0.791, 4.219, -13.351], [3.874, 5.787, -13.295], [6.209, 4.992, -11.676], [1.538, 6.581, -11.672], [3.074, 3.487, -11.671], [4.672, 0.352, -11.675], [0.004, 1.919, -11.547], [5.363, 2.71, -10.776], [2.382, 1.127, -10.775], [0.753, 4.282, -10.737], [6.997, 7.291, -10.734], [3.873, 5.787, -10.612], [5.805, 5.751, -9.002], [1.929, 5.864, -9.002], [6.38, 1.918, -8.789], [1.367, 1.95, -8.794], [5.755, -0.042, -7.584], [1.984, 3.914, -7.588], [5.862, 3.879, -7.51], [1.88, 7.732, -7.507], [3.9, 3.859, -6.168], [3.838, 0.01, -6.166], [0.052, 3.898, -6.153], [-0.048, -0.029, -6.152], [3.869, 5.804, -4.788], [3.869, 1.935, -4.788], [0.0, 5.804, -4.788], [0.0, 1.935, -4.788], [5.804, 1.935, -3.42], [5.804, 5.804, -3.42], [1.935, 1.935, -3.42], [1.935, 5.804, -3.42], [5.804, 3.869, -2.052], [5.804, 0.0, -2.052], [1.935, 3.869, -2.052], [1.935, 0.0, -2.052], [0.0, 0.0, -0.684], [0.0, 3.869, -0.684], [3.869, 0.0, -0.684], [3.869, 3.869, -0.684], [0.0, 1.935, 0.684], [0.0, 5.804, 0.684], [3.869, 1.935, 0.684], [3.869, 5.804, 0.684], [1.935, 5.804, 2.052], [1.935, 1.935, 2.052], [5.804, 5.804, 2.052], [5.804, 1.935, 2.052], [1.935, 0.0, 3.42], [1.935, 3.869, 3.42], [5.804, 0.0, 3.42], [5.804, 3.869, 3.42], [3.869, 3.869, 4.788], [3.869, 0.0, 4.788], [7.738, 3.869, 4.788], [7.738, 0.0, 4.788], [3.869, 5.804, 6.18], [3.869, 1.934, 6.127], [7.737, 5.804, 6.165], [7.738, 1.934, 6.188], [5.76, 1.982, 7.526], [1.977, 1.884, 7.524], [5.816, 5.832, 7.55], [1.92, 5.772, 7.548], [5.788, 0.056, 8.888], [1.947, 3.81, 8.884], [5.757, 3.912, 8.966], [1.979, 7.691, 8.964], [-0.013, 3.294, 10.17], [7.751, 0.571, 10.168], [3.81, 3.862, 10.385], [3.922, 7.732, 10.387], [3.874, 5.8, 11.999], [5.383, 2.68, 12.123], [2.37, 1.182, 12.122], [0.798, 4.308, 12.155], [6.952, 7.291, 12.156], [7.747, 1.929, 12.935], [3.08, 3.464, 13.054], [4.672, 0.4, 13.061], [6.178, 5.002, 13.059], [1.573, 6.596, 13.057], [3.875, 5.801, 14.683], [6.999, 7.356, 14.736], [0.754, 4.243, 14.736], [5.443, 2.716, 14.737], [2.311, 1.14, 14.736], [3.098, 3.485, 16.234], [4.659, 0.376, 16.237], [7.744, 1.929, 16.238], [6.194, 5.027, 16.246], [1.556, 6.57, 16.247], [6.975, 7.353, 17.798], [3.873, 5.8, 17.784], [0.782, 4.244, 17.799], [5.419, 2.702, 17.793], [2.333, 1.154, 17.792], [7.744, 1.929, 19.315], [4.649, 0.382, 19.304], [1.56, 6.572, 19.302], [6.196, 5.028, 19.283], [3.1, 3.473, 19.311], [0.778, 4.258, 20.807], [5.419, 2.7, 20.816], [2.331, 1.154, 20.821], [6.974, 7.349, 20.814], [3.881, 5.797, 20.809]]}}], "notes_on_the_results": {"notes": ["in cell 1 the two interfaces together are rich in the semiconductor's anions, as the search could choose among a face's endings and add atoms; a real contact with fewer to draw on could have another barrier", "the chemical potentials given are in the middle of the range that the two crystals allow; the search could add or remove atoms at those, as if from a reservoir, and the interface energy includes what that gained; had the two crystals been their only source, with pure elements left over, the same cells would give about 0.3 J/m², or less if those elements reacted in turn"]}, "run_times": ["structure search with the learned potential PET-MAD, 6 runs (87 to 166 atoms): 334 to 701 s each on 16 vCPUs (AMD EPYC, Intel Xeon).", "r²SCAN relaxation in our DFT code (115 atoms): 141 s on 16 vCPUs (Intel Xeon).", "r²SCAN single point in our DFT code (115 atoms): 598 s on 16 vCPUs (Intel Xeon)."]}